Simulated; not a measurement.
{"formula": "Na2BiNi2O6", "space_group": "C2/m", "property": "band gap", "method": {"name": "HSE06, without phonons or spin–orbit coupling", "program": "dft", "known_error": "In our tests on 44 magnetic insulators of 3d metals, HSE06 missed the measured gap, mostly an edge of absorption, by 0.7 eV on average, and was usually too wide."}, "notes": ["Whether the gap is direct is judged in the zone of the magnetic cell, which is twice as large as the crystal's primitive cell and folds its bands.", "Spin–orbit coupling, which is left out, may narrow or close this gap.", "In our tests on 266 insulators with bismuth, it took 0.45 eV off the gap in the median, and up to 1.7.", "HSE06 can hold up moments and open a false gap in a compound that is really a metal, as many with one d electron or a mixed valence are.", "HSE06 with spin–orbit coupling isn't set up here for magnets.", "The remaining notes are on the crystal's structure and ground state.", "r²SCAN+U can choose the wrong magnetic order, or give one to a crystal that really has none."], "caution": "The crystal's structure or ground state is in some doubt; see the notes after the results.", "structure": {"cell": {"a": 5.376, "b": 9.102, "c": 5.851, "beta": 110.2}, "sites": [["Na", "4g", 0, 0.1757, 0], ["Bi", "2c", 0, 0, 0.5], ["Ni", "4h", 0, 0.3333, 0.5], ["O", "4i", 0.2728, 0, 0.31], ["O", "8j", 0.2278, 0.1765, 0.6985]], "relaxed_in": "r²SCAN+U (U = 2.4 eV on Ni)", "starting_structure": "a calculated one from the Alexandria database"}, "values": {"band_gap_eV": 0.23, "gap_type": "indirect", "least_direct_gap_eV": 0.36, "band_gap_with_spin_orbit_eV": null, "sizes_of_the_largest_moments_within_atomic_spheres_μB": {"Ni": 1.44}}, "ground_state": {"method": "r²SCAN+U", "program": "dft", "energy_above_hull_meV_per_atom": 39, "band_gap_eV": 0.0, "band_gap_with_spin_orbit_eV": 0.0, "magnetic_order": "antiferromagnetic", "kind_of_order_is_decided_in_this_method": false}, "notes_on_the_results": {"notes": ["The remaining notes are on the crystal's structure and ground state.", "The magnetic order is undecided, since the lowest states are too close to rank with confidence.", "The ground state's Fermi level lies about 0.4 eV below a gap of about 1.1 eV, with 2 holes between them for every 22 atoms.", "The crystal comes out as a metal with its U, which suits insulators: a U favours moments, and an order of charges or orbitals that would open a gap can be missed."]}, "run_times": {"this_property": ["HSE06 single point with band energies, 3 runs (22 atoms, 60 k-points, spin-polarised): from 47 s to 62 s (both of those: bands at 16 k-points) on 16 vCPUs (AMD EPYC), summing to 2.6 min.", "PBEsol+U single point, 2 runs (22 atoms, 12 k-points, spin-polarised): 5 to 6 s each on 4 vCPUs (AMD EPYC).", "PBEsol+U search for the lowest filling of the orbitals (22 atoms, 12 k-points, spin-polarised, light settings): 80 s on 4 vCPUs (AMD EPYC).", "Together these used 48 vCPU-minutes."]}}